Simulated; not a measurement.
{"formula": "SrSe4Br6", "space_group": "P-1", "property": "refractive index and optical absorption", "method": {"name": "r²SCAN+rVV10 by independent particles, moved to HSE06's gap, without excitons, local fields, phonons or spin–orbit coupling", "program": "dft", "known_error": "In our tests on 54 crystals with direct gaps over 1.2 eV, it missed the refractive index measured below the gap by 3% on average, while Abbe numbers were about a quarter too high, and absorption near the edge was often only half the measured."}, "notes": ["Local fields, which are strong in a molecule or a molecular ion, would lower the index most along its bonds, and can halve the birefringence.", "The onsets share the error of HSE06's gap. In our tests on 150 semiconductors to which it gave 1 to 4 eV, HSE06 missed the measured gap by 0.3 eV on average, and was up to about 1 eV too narrow in ionic ones.", "Coordinates of k are in the reciprocal axes of the conventional cell.", "The remaining notes are on the crystal's structure and ground state.", "The gap of a halide in r²SCAN+rVV10 is typically 25 to 35% too narrow, by our tests."], "caution": "The crystal's structure or ground state is in some doubt; see the notes after the results.", "values": {"refractive_index_at_long_wavelengths": 2.58, "electronic_permittivity": 6.64, "refractive_index_at_589_nm": 2.96, "refractive_index_at_589_nm_by_polarisation": {"at 28° from a": 2.7, "at 26° from b": 3.01, "at 12° from c": 3.16}, "birefringence_at_long_wavelengths": 0.328, "birefringence_at_589_nm": 0.452, "abbe_number": null, "onset_of_direct_absorption_at_1_per_μm_eV": 2.5, "onset_above_band_gap_eV": 0.11, "onset_of_direct_absorption_at_10_per_μm_eV": 2.71, "direct_absorption_at_589_nm_per_μm": 0, "efficiency_of_an_ideal_solar_cell_0.5_μm_thick_by_direct_absorption_percent": 11.9}, "structure": {"cell": {"a": 6.532, "b": 7.233, "c": 8.259, "alpha": 80.35, "beta": 63.31, "gamma": 86.07}, "sites": [["Sr", "1a", 0, 0, 0], ["Se", "2i", 0.0944, 0.5468, 0.6539], ["Se", "2i", 0.2251, 0.6182, 0.3144], ["Br", "2i", 0.1156, 0.1456, 0.278], ["Br", "2i", 0.2923, 0.6627, 0.9518], ["Br", "2i", 0.3697, 0.2292, 0.6374]], "relaxed_in": "r²SCAN+rVV10", "starting_structure": "a calculated one from the Alexandria database"}, "ground_state": {"method": "r²SCAN+rVV10", "program": "dft", "energy_above_hull_meV_per_atom": 60, "magnetic_order": "none"}, "notes_on_the_results": {"notes": ["Every transition is moved up by 0.65 eV, which makes the least direct gap 2.48 eV, as in HSE06. The band gap in HSE06 is 2.39 eV, and without phonons nothing is absorbed between the two.", "The transition across r²SCAN+rVV10's least direct gap, at a point near k = (0.38, −0.11, 0.27), is weak: its Kane energy 2|p|²/m is 0.41 eV, as a mean over polarisations. The first transition at that point whose mean Kane energy is 1 eV or more lies 0.91 eV higher.", "Some polarisation reaches 1 per μm at 2.48 eV, and at 2.59 eV all of them do, a spread of 0.11 eV. The first polarisation lies at 44° from b and the last at 55° from b, 83° apart.", "Up to 9 eV, the mean ε₂, smoothed by 0.1 eV, has peaks of 13 at 3.4 eV, 14 at 4.1 eV and 3.9 at 7.8 eV.", "The mean index rises by 0.6071 from 656 to 486 nm, for an Abbe number of 3.2, which doesn't count, since the crystal absorbs at or near those wavelengths.", "Sunlight (AM1.5G) offers 7.6 mA/cm² above the band gap of 2.39 eV, of which a film 500 nm thick on a mirror, with no reflection at its front, absorbs 6.2 by direct transitions. With only the radiative loss of a perfect absorber with that gap, a film's efficiency would be 11.9%.", "The remaining notes are on the crystal's structure and ground state.", "The crystal's relaxation moved far from the starting structure."]}, "run_times": {"this_property": ["HSE06 single point with band energies (11 atoms, 36 k-points, bands at 10 k-points): 30 s on 16 vCPUs (Intel Xeon).", "r²SCAN+rVV10 single point with independent-particle optics (11 atoms, 60 k-points, 123 bands, k·p interpolation between the k-points): 29 s on 16 vCPUs (Intel Xeon).", "r²SCAN+rVV10 single point with independent-particle optics (11 atoms, 60 k-points, 1 k-point for the optics, 27 empty bands): 20 s on 16 vCPUs (Intel Xeon).", "Together these used 21 vCPU-minutes."]}}